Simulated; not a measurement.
{"formula": "SrLaAlS4", "space_group": "P2_1/m", "property": "spin–orbit splittings at the band edges", "method": {"name": "r²SCAN with spin–orbit coupling", "program": "dft", "known_error": "In our tests on 11 semiconductors with no atom heavier than tellurium, r²SCAN's split-off energies were typically 5% under the measured ones (in Carrier and Wei, arXiv:cond-mat/0403409), while its gaps are usually too narrow, and its spin splittings have had only one test against measurement (Sakano et al., arXiv:1205.3005)."}, "notes": ["The bands, and so the gap, were made self-consistent with spin–orbit coupling, with no atom moved.", "The crystal has an inversion, which with time reversal keeps every level twofold, so no band's spins are split.", "Coordinates of k are in the reciprocal axes of the conventional cell.", "The remaining notes are on the crystal's structure and ground state.", "The gap in r²SCAN is typically 20 to 30% too narrow, by our tests."], "structure": {"cell": {"a": 6.668, "b": 6.667, "c": 8.18, "beta": 107.58}, "sites": [["Sr", "2e", 0.2366, 0.25, 0.434], ["La", "2e", 0.2776, 0.25, 0.9466], ["Al", "2e", 0.7327, 0.25, 0.8066], ["S", "2e", 0.9214, 0.25, 0.0832], ["S", "2e", 0.9314, 0.25, 0.6327], ["S", "4f", 0.4969, 0.0035, 0.246]], "relaxed_in": "r²SCAN", "starting_structure": "a calculated one from the Alexandria database"}, "values": {"r²SCAN_gap_without_the_coupling_eV": 2.16, "r²SCAN_gap_with_the_coupling_eV": 2.16, "valence_top_at": "Γ", "conduction_bottom_at": "zone-boundary point k = (0.5, 0, 0)", "valence_spin_splitting_meV": 0, "valence_spin_splitting_coefficient_α_eV_Å": 0, "conduction_spin_splitting_meV": 0, "conduction_spin_splitting_coefficient_α_eV_Å": 0}, "ground_state": {"method": "r²SCAN", "program": "dft", "energy_above_hull_meV_per_atom": 28, "magnetic_order": "none"}, "notes_on_the_results": {"notes": ["Without the coupling, neither edge is a threefold level that lies clear of the other bands, so no split-off energy is given."]}, "run_times": {"this_property": ["r²SCAN+SOC single point with band energies (14 atoms, 24 k-points, with a search for the band edges over many further k-points): 15 s on 16 vCPUs (AMD EPYC)."]}}